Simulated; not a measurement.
{"series": "cyclo[CCCHCHCHCH]* → CHCHCHCHCC*, on the clean faces of conductors", "what_changes": "the face", "about": "These values are gathered from the members' own records, and the series may have further members that aren't given here. A pair of members is compared in the methods that have both. The methods disagree on it if two put it in opposite orders, each by more than any stated margin, and it's otherwise too close to tell if one is within that margin. Signs are counted likewise. A percentage is null where the mean size is within the margin. Agreement between methods doesn't show that they're right.", "quantities": [{"quantity": "the reaction's energy, in eV", "methods_and_checks": ["Plane-wave PAW DFT. rev-vdW-DF2 made the structures and vibrations, from starts that learned potentials proposed, and r²SCAN+rVV10, optB88-vdW and RPBE are single points on those structures. optB88-vdW is close kin to rev-vdW-DF2, so their agreement shows little, and RPBE has no dispersion, so it binds large fragments too weakly. A star marks what is adsorbed. Each fragment is alone in its cell on a clean face, where a film that grows is crowded and rough. Energies are electronic, with no zero-point energy unless they say so. Against 9 binding energies of H, O and small molecules on Ru, Rh and Ir, derived from measurements, the mean absolute error was 0.33 eV (29% of the mean size) in rev-vdW-DF2, 0.49 (43%) in r²SCAN+rVV10, 0.33 (29%) in optB88-vdW and 0.29 (25%) in RPBE. In rev-vdW-DF2, all of them were too strong. RPBE's error is mostly that of NH₃ and two alkanes, which it binds too weakly or not at all. In rev-vdW-DF2, 7 differences between them of over 0.2 eV (0.61 on average) were 25% off, and 100% had the right sign. So rev-vdW-DF2 missed our pass mark (0.2 eV and 25%, with differences under 50% off and 85% right in sign). Trends between faces are barely tested. No measured case had a halogen, a precursor or a large ligand, or was on Mo or a compound."], "members": [{"member": "Mo(111)", "rev-vdW-DF2": -0.24, "r²SCAN+rVV10": -0.32, "optB88-vdW": -0.24, "RPBE": -0.24}, {"member": "tetragonal WSi₂(112)", "note": "CHCHCHCHCC* moves an atom of the slab by 0.87 Å, so it doesn't simply lie on the face as that was cut.", "rev-vdW-DF2": 0.64, "r²SCAN+rVV10": 0.67, "optB88-vdW": 0.6, "RPBE": 1.0}, {"member": "β-Mo₂N(001)", "rev-vdW-DF2": 0.38, "r²SCAN+rVV10": 0.29, "optB88-vdW": 0.45, "RPBE": 0.61}], "agreement": {"margin": 0.05, "all methods but RPBE": {"on_each_member's_sign": {"agree": 3, "disagree": 0}, "on_each_pair's_order": {"agree": 3, "disagree": 0}}, "all methods": {"on_each_member's_sign": {"agree": 3, "disagree": 0}, "on_each_pair's_order": {"agree": 3, "disagree": 0}}, "r²SCAN+rVV10 against rev-vdW-DF2": {"on_each_member's_sign": {"agree": 3, "disagree": 0}, "on_each_pair's_order": {"agree": 3, "disagree": 0}, "mean_difference": -0.0467, "mean_absolute_difference_as_percent_of_the_mean_size": 15.9, "mean_absolute_difference_in_changes_between_members_as_percent_of_their_mean_size": 13.6}, "optB88-vdW against rev-vdW-DF2": {"on_each_member's_sign": {"agree": 3, "disagree": 0}, "on_each_pair's_order": {"agree": 3, "disagree": 0}, "mean_difference": 0.01, "mean_absolute_difference_as_percent_of_the_mean_size": 8.7, "mean_absolute_difference_in_changes_between_members_as_percent_of_their_mean_size": 12.5}, "RPBE against rev-vdW-DF2": {"on_each_member's_sign": {"agree": 3, "disagree": 0}, "on_each_pair's_order": {"agree": 3, "disagree": 0}, "mean_difference": 0.197, "mean_absolute_difference_as_percent_of_the_mean_size": 46.8, "mean_absolute_difference_in_changes_between_members_as_percent_of_their_mean_size": 40.9}}}, {"quantity": "the barrier, as the rise from the reactants to the highest of them, the top and the products, in eV", "methods_and_checks": ["Plane-wave PAW DFT. rev-vdW-DF2 made the structures and vibrations, from starts that learned potentials proposed, and r²SCAN+rVV10, optB88-vdW and RPBE are single points on those structures. optB88-vdW is close kin to rev-vdW-DF2, so their agreement shows little, and RPBE has no dispersion, so it binds large fragments too weakly. A star marks what is adsorbed. Each fragment is alone in its cell on a clean face, where a film that grows is crowded and rough. Energies are electronic, with no zero-point energy unless they say so. Against 15 barriers of small molecules on Ru, Rh, Ir and NiAl, derived from measurements (three are those of functionals that match molecular beams, one of them RPBE), the mean absolute error was 0.41 eV (46% of the mean size) in rev-vdW-DF2, 0.50 (55%) in r²SCAN+rVV10, 0.35 (39%) in optB88-vdW and 0.16 (18%) in RPBE. On average rev-vdW-DF2 put the 7 from the gas 0.56 eV (77%) too low, the 5 splittings on the surface 0.29 eV (31%) too low and the 3 recombinations 0.28 eV (22%) too high. In rev-vdW-DF2, 29 differences between them of over 0.2 eV (0.87 on average) were 58% off, and 86% had the right sign. So rev-vdW-DF2 missed our pass mark (0.2 eV and 25%, with differences under 50% off and 85% right in sign). RPBE met it. Trends between faces are barely tested. No measured case had a halogen, a precursor or a large ligand, or was on Mo or a silicide."], "members": [{"member": "Mo(111)", "rev-vdW-DF2": 0.65, "r²SCAN+rVV10": 0.61, "optB88-vdW": 0.71, "RPBE": 0.72}, {"member": "tetragonal WSi₂(112)", "note": "CHCHCHCHCC* moves an atom of the slab by 0.87 Å, so it doesn't simply lie on the face as that was cut. The top moves distant atoms of the slab by up to 0.52 Å, so its energy may include a change of the face itself.", "rev-vdW-DF2": 1.61, "r²SCAN+rVV10": 1.66, "optB88-vdW": 1.68, "RPBE": 1.94}, {"member": "β-Mo₂N(001)", "rev-vdW-DF2": 1.39, "r²SCAN+rVV10": 1.43, "optB88-vdW": 1.42, "RPBE": 1.4}], "agreement": {"margin": 0.05, "all methods but RPBE": {"on_each_member's_sign": {"agree": 3, "disagree": 0}, "on_each_pair's_order": {"agree": 3, "disagree": 0}}, "all methods": {"on_each_member's_sign": {"agree": 3, "disagree": 0}, "on_each_pair's_order": {"agree": 3, "disagree": 0}}, "r²SCAN+rVV10 against rev-vdW-DF2": {"on_each_member's_sign": {"agree": 3, "disagree": 0}, "on_each_pair's_order": {"agree": 3, "disagree": 0}, "mean_difference": 0.0167, "mean_absolute_difference_as_percent_of_the_mean_size": 3.6, "mean_absolute_difference_in_changes_between_members_as_percent_of_their_mean_size": 9.4}, "optB88-vdW against rev-vdW-DF2": {"on_each_member's_sign": {"agree": 3, "disagree": 0}, "on_each_pair's_order": {"agree": 3, "disagree": 0}, "mean_difference": 0.0533, "mean_absolute_difference_as_percent_of_the_mean_size": 4.4, "mean_absolute_difference_in_changes_between_members_as_percent_of_their_mean_size": 4.2}, "RPBE against rev-vdW-DF2": {"on_each_member's_sign": {"agree": 3, "disagree": 0}, "on_each_pair's_order": {"agree": 3, "disagree": 0}, "mean_difference": 0.137, "mean_absolute_difference_as_percent_of_the_mean_size": 11.2, "mean_absolute_difference_in_changes_between_members_as_percent_of_their_mean_size": 33.3}}}]}